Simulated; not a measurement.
{"material": "amorphous Sn₅₄Ga₂₄In₂₂ oxide", "family": "amorphous oxide semiconductors", "design": {"base": "Sn", "second": "In", "second_percent": 22, "third": "Ga", "third_percent": 24, "fourth": null, "fourth_percent": 0}, "nominal_atomic_percent": {"Ga": 8.66, "In": 7.94, "O": 63.9, "Sn": 19.49}, "method": "One cell of this glass, which learned potentials quenched from the melt and DFT then relaxed. One cell's values scatter about the glass's. Springs kept the hot anions from pairing. So fast a quench leaves more disorder than a real glass has, and the composition may really crystallise or unmix. VASP then calculated the cells in r²SCAN+rVV10 at one k-point, without spin. A cell counts as relaxed if no force is over 0.15 eV/Å. A learned potential proposes how the ions follow a strain or a field, and directions in which it slides are pinned. That can leave one cell's modulus a fifth too high. The moduli are Voigt's averages, an upper bound. Neighbours are counted within 1.32 times the cation's usual distance to its three nearest anions, and their means are over the cations. The mean bond length averages each kind of bond's median. The formation energy is from the elements' crystals and molecules, whose runs had their own cutoff and k-meshes, with no correction. The electrons' responses are plain r²SCAN's. ε∞ is from our DFT code, by perturbation theory on a 3×3×3 mesh, with the cells as VASP had relaxed them. The ions' part of κ is VASP's, with Born charges from a finite field at one k-point. The spectrum is VASP's, of independent electrons on a 3×3×3 mesh, with the empty bands raised by HSE06's shift. Tauc's line is fitted where α is 30,000 to 200,000 per cm, and no gap is given where it ends well below the cells' lowest transitions. The index is at 633 nm, from our DFT code's ε∞, with that spectrum's dispersion.", "check_against_measurements": {"summary": "Against measurements on dense films and bulk glasses of oxides and oxynitrides, this method's mean error, and its root-mean-square error in a change, were: density 1% low and 5% (45 cases); Young's modulus 18% low and 21% (29 cases); index 1% high and 3% (34 cases); dielectric constant κ 3% low and 37% (76 cases); Tauc gap 13% low and 23% (31 cases, and 1 with no value). Over amorphous materials of all sorts, they were 1% high and 2% for 50 bond lengths, and 1% high and 13% for 53 coordination numbers. No formation energy or thermal conductivity was compared. Those cases had ε∞ from VASP's finite field at one k-point, so the index and κ with our DFT code's ε∞ haven't been compared with measurements.", "properties": {"density": {"bar": "met", "least_change_taken_as_resolved": "12%"}, "Young's modulus": {"bar": "missed, with an error in a change of 21% (23% among films), against a bar of 11% and 64% for predicting no change", "least_change_taken_as_resolved": "26%"}, "refractive index": {"bar": "missed, with an error in a change of 4.1% among films, against a bar of 3.5% and 19% for predicting no change", "least_change_taken_as_resolved": "7%"}, "dielectric constant κ": {"bar": "missed, with an error in a change of 37% (45% among films), against a bar of 15% and 90% for predicting no change", "least_change_taken_as_resolved": "57%"}, "mean bond length": {"bar": "missed, with an error in a change of 2.7% among films, against a bar of 2% and 22% for predicting no change", "least_change_taken_as_resolved": "4%"}, "mean coordination number": {"bar": "missed, with an error in a change of 13% (15% among films), against a bar of 10% and 69% for predicting no change", "least_change_taken_as_resolved": "17%"}}}, "atoms_in_the_cell": {"Ga": 8, "In": 8, "O": 62, "Sn": 19}, "density_g_per_cm3": 6.388, "youngs_modulus_gpa": 125.847, "mean_coordination": 5.6, "mean_bond_length_angstrom": 2.051, "formation_energy_ev_per_atom": -1.814, "static_dielectric_constant": 14.212, "refractive_index": 2.093, "bulk_modulus_gpa": 115.535, "shear_modulus_gpa": 47.725, "electronic_dielectric_constant": 4.184, "hse06_gap_between_levels_at_gamma_ev": 2.374, "failures": [], "structure_from_the_learned_potential": {"cubic_cell_side_angstrom": 10.719, "positions_angstrom": {"Ga": [[7.69, 3.812, 9.009], [9.876, 4.072, 7.187], [9.599, 4.473, 3.555], [9.722, 7.048, 9.103], [0.564, 6.274, 5.847], [10.158, 1.349, 8.184], [7.225, 2.012, 3.83], [3.406, 10.16, 5.093]], "In": [[8.329, 9.89, 2.133], [10.35, 4.328, 10.575], [6.145, 8.932, 5.78], [2.99, 1.046, 2.701], [5.025, 7.619, 2.823], [0.63, 8.909, 3.305], [3.813, 6.648, 6.138], [1.859, 5.534, 8.509]], "O": [[1.435, 3.846, 9.692], [1.457, 7.096, 2.563], [2.393, 9.902, 3.527], [9.426, 3.57, 1.53], [6.808, 3.103, 0.033], [10.487, 5.868, 7.817], [3.171, 3.797, 4.294], [9.76, 0.643, 1.14], [8.955, 0.209, 9.128], [1.922, 7.214, 7.183], [4.295, 8.295, 4.749], [5.361, 7.558, 7.254], [0.156, 8.141, 5.378], [1.502, 2.024, 7.296], [6.899, 8.447, 3.295], [7.061, 0.893, 2.353], [6.489, 3.539, 2.776], [3.214, 1.331, 4.74], [9.522, 8.161, 2.665], [5.193, 10.65, 5.337], [9.475, 2.29, 6.683], [0.621, 4.077, 3.227], [2.524, 10.056, 6.755], [5.685, 5.555, 5.566], [8.119, 4.705, 7.298], [5.791, 8.275, 9.926], [9.008, 2.664, 3.88], [10.382, 10.585, 6.798], [6.478, 2.646, 8.108], [3.661, 2.04, 9.744], [6.036, 5.277, 8.735], [3.459, 4.724, 7.368], [8.064, 7.604, 8.508], [4.23, 1.791, 7.269], [0.022, 8.637, 8.862], [0.652, 1.691, 4.327], [7.665, 0.723, 5.233], [4.477, 0.069, 1.569], [0.818, 0.696, 9.315], [3.872, 8.003, 1.12], [2.169, 6.206, 4.931], [3.126, 9.882, 9.353], [6.02, 2.671, 5.115], [0.201, 6.399, 10.417], [4.294, 5.724, 3.141], [4.206, 2.647, 1.745], [7.747, 7.605, 5.79], [8.243, 5.563, 2.839], [0.742, 4.296, 6.185], [4.251, 4.46, 10.179], [1.007, 9.14, 0.877], [8.386, 5.174, 10.248], [1.582, 2.016, 1.473], [9.819, 10.584, 3.572], [6.13, 0.112, 10.303], [2.276, 5.109, 1.206], [8.613, 9.059, 0.165], [6.054, 6.155, 1.111], [6.633, 10.188, 7.53], [9.555, 3.157, 8.951], [9.684, 5.799, 4.882], [3.017, 6.844, 9.744]], "Sn": [[4.48, 9.602, 10.681], [5.16, 4.223, 4.177], [1.953, 2.737, 5.514], [9.685, 0.917, 5.257], [0.86, 8.986, 7.059], [4.989, 6.391, 10.165], [1.833, 7.294, 0.629], [7.378, 4.649, 1.256], [2.233, 5.317, 3.189], [10.499, 1.994, 2.427], [2.694, 0.811, 8.347], [10.415, 10.097, 10.39], [6.111, 1.232, 6.606], [6.939, 6.301, 7.182], [4.641, 3.484, 8.434], [8.464, 7.216, 3.989], [7.442, 9.516, 9.248], [5.789, 1.601, 0.946], [2.815, 3.341, 0.389]]}}, "structure_relaxed_by_dft": {"cubic_cell_side_angstrom": 10.708, "positions_angstrom": {"Ga": [[7.687, 3.815, 8.991], [9.866, 4.054, 7.158], [9.54, 4.472, 3.694], [9.694, 7.028, 9.113], [0.569, 6.269, 5.878], [10.15, 1.353, 8.176], [7.191, 2.011, 3.812], [3.384, 10.129, 5.083]], "In": [[8.319, 9.846, 2.166], [10.374, 4.34, 10.529], [6.146, 8.943, 5.787], [2.98, 1.015, 2.671], [5.007, 7.633, 2.84], [0.594, 8.886, 3.312], [3.815, 6.641, 6.141], [1.883, 5.565, 8.541]], "O": [[1.47, 3.836, 9.663], [1.489, 7.101, 2.577], [2.375, 9.868, 3.506], [9.372, 3.55, 1.428], [6.82, 3.129, 0.007], [10.497, 5.843, 7.809], [3.137, 3.777, 4.253], [9.866, 0.558, 1.338], [8.949, 0.258, 9.181], [1.939, 7.222, 7.2], [4.285, 8.282, 4.759], [5.363, 7.555, 7.254], [0.162, 8.12, 5.397], [1.469, 2.015, 7.278], [6.894, 8.452, 3.287], [7.071, 0.89, 2.32], [6.482, 3.534, 2.739], [3.18, 1.316, 4.711], [9.536, 8.034, 2.559], [5.165, 10.643, 5.337], [9.447, 2.271, 6.651], [0.548, 4.088, 3.176], [2.491, 10.067, 6.747], [5.68, 5.545, 5.536], [8.113, 4.7, 7.266], [5.81, 8.284, 9.925], [8.983, 2.656, 3.856], [10.35, 10.567, 6.824], [6.469, 2.643, 8.084], [3.678, 2.039, 9.732], [6.049, 5.278, 8.708], [3.454, 4.731, 7.363], [8.058, 7.616, 8.48], [4.198, 1.804, 7.244], [0.007, 8.634, 8.876], [0.597, 1.621, 4.263], [7.616, 0.747, 5.229], [4.489, 0.066, 1.563], [0.829, 0.71, 9.336], [3.875, 8.023, 1.135], [2.166, 6.179, 4.943], [3.144, 9.88, 9.322], [5.958, 2.674, 5.086], [0.262, 6.396, 10.388], [4.276, 5.727, 3.113], [4.217, 2.642, 1.744], [7.742, 7.614, 5.769], [8.197, 5.527, 2.908], [0.697, 4.251, 6.086], [4.271, 4.466, 10.166], [1.032, 9.135, 0.876], [8.42, 5.222, 10.206], [1.602, 2.056, 1.451], [9.649, 10.255, 3.802], [6.12, 0.14, 10.262], [2.258, 5.097, 1.207], [8.605, 9.069, 0.178], [6.086, 6.152, 1.108], [6.656, 10.201, 7.518], [9.559, 3.159, 8.925], [9.649, 5.824, 4.945], [3.064, 6.857, 9.749]], "Sn": [[4.484, 9.602, 10.662], [5.136, 4.223, 4.13], [1.917, 2.691, 5.475], [9.636, 0.866, 5.254], [0.848, 8.977, 7.077], [5.034, 6.391, 10.146], [1.867, 7.304, 0.643], [7.426, 4.656, 1.246], [2.215, 5.313, 3.188], [10.519, 2.137, 2.391], [2.683, 0.826, 8.341], [10.415, 10.104, 10.418], [6.083, 1.245, 6.587], [6.942, 6.3, 7.148], [4.64, 3.487, 8.415], [8.474, 7.239, 3.973], [7.449, 9.532, 9.242], [5.801, 1.618, 0.926], [2.843, 3.352, 0.385]]}}, "run_times": ["r²SCAN response to a field in our DFT code, 4 runs (97 atoms): 27 to 30 s each on one H100."]}